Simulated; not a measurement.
{"formula": "CeNiC2", "space_group": "Amm2", "property": "altermagnetism and spin splitting", "method": {"name": "r²SCAN", "program": "dft", "known_error": "Its classing of a given order agreed with a second analysis for all 137 antiferromagnets in our tests, so it is as sure as the calculated order and structure."}, "notes": ["The remaining notes are on the crystal's structure and ground state.", "r²SCAN leaves the 4f electron of trivalent Ce at the Fermi level, which can make an insulator a metal. A partly filled 4f shell has several states in r²SCAN, and a calculation can end in one that is up to 0.1 eV per atom above the lowest.", "r²SCAN can give a metal moments that are too large, or that the real one lacks, and can choose the wrong order."], "caution": "The crystal's structure or ground state is in some doubt; see the notes after the results.", "structure": {"cell": {"a": 3.87, "b": 4.506, "c": 6.047}, "sites": [["Ce", "2a", 0, 0, 0], ["Ni", "2b", 0.5, 0, 0.3943], ["C", "4e", 0.5, 0.1524, 0.7036]], "relaxed_in": "r²SCAN", "starting_structure": "a calculated one from the Materials Project"}, "values": {"is_altermagnet": false, "largest_spin_moment_within_a_sphere_μB": 0.76}, "ground_state": {"method": "r²SCAN", "program": "dft", "energy_above_hull_meV_per_atom": 0, "magnetic_order": "antiferromagnetic", "kind_of_order_is_decided_in_this_method": false}, "notes_on_the_results": {"notes": ["In the calculated order, spins are opposed in all of the Ce–Ce pairs at 3.77 Å and in all at 3.87 Å. The real crystal's pattern can be another.", "It isn't an altermagnet, since a translation takes one spin's atoms to the other's, which makes the two spins' bands the same at every k-point. None of the orders that were searched is one.", "The remaining notes are on the crystal's structure and ground state.", "Learned potentials relaxed some other structures of this formula and put them higher, and DFT didn't calculate them, so one may still be lower.", "The magnetic order is undecided, since the states that were compared may fill their orbitals differently."]}}